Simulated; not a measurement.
{"formula": "Li3GdP2", "space_group": "P-3m1", "property": "altermagnetism and spin splitting", "method": {"name": "r²SCAN", "program": "dft", "known_error": "Its classing of a given order agreed with a second analysis for all 137 antiferromagnets in our tests, so it is as sure as the calculated order and structure."}, "notes": ["These values belong to the calculated collinear order, which may well not be the real one, and another order would have others.", "The remaining notes are on the crystal's structure and ground state.", "r²SCAN can choose the wrong magnetic order, or give one to a crystal that really has none."], "caution": "The crystal's structure or ground state is in some doubt; see the notes after the results.", "structure": {"cell": {"a": 4.127, "c": 6.664}, "sites": [["Li", "1a", 0, 0, 0], ["Li", "2d", "1/3", "2/3", 0.1445], ["Gd", "1b", 0, 0, 0.5], ["P", "2d", "1/3", "2/3", 0.7541]], "relaxed_in": "r²SCAN", "starting_structure": "a calculated one, made by putting other elements into a structure from the Materials Project or the Crystallography Open Database and relaxing it with the learned potential PET-OMat"}, "values": {"is_altermagnet": false, "largest_spin_moment_within_a_sphere_μB": 7.01}, "ground_state": {"method": "r²SCAN", "program": "dft", "energy_above_hull_meV_per_atom": 0, "magnetic_order": "antiferromagnetic", "kind_of_order_is_decided_in_this_method": false}, "notes_on_the_results": {"notes": ["In the calculated order, spins are parallel out to 4.13 Å, and opposed in all of the Gd–Gd pairs at 6.66 Å and in none at 7.15 Å. The real crystal's pattern can be another.", "It isn't an altermagnet, since a translation takes one spin's atoms to the other's, which makes the two spins' bands the same at every k-point. None of the orders that were searched is one.", "The remaining notes are on the crystal's structure and ground state.", "The magnetic order is undecided, since the lowest states are too close to rank with confidence.", "The gap depends on the order: in r²SCAN and on the same k-points, another state, with a net moment of 7.0 μB per formula unit, has a gap that is 0.32 eV narrower.", "At its size, the gap in r²SCAN is typically 20 to 40% too narrow, by our tests, and can be under half the real one."]}}